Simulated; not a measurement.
{"formula": "BaBiSe2F", "space_group": "P4/nmm", "property": "point defect", "of": {"defect": "F vacancy"}, "method": {"name": "HSE06 supercell at one k-point, with the atoms held where r²SCAN+rVV10 left them after a search in PBEsol, and corrected for its size", "program": "VASP 6.6.1, with our DFT code for the band gap and the permittivities, and pydefect 0.10.1 for the correction", "known_error": "Seven anion vacancies' levels were 0.5 eV from measured ones on average."}, "notes": ["Charges from +1 to −1 were calculated, in a supercell of 50 atoms whose images lie 9.5 Å apart. There, at one mean-value k-point, away from Γ, VASP relaxed five defect structures with PBEsol, and then, with r²SCAN+rVV10, the best at each charge that the defect held. A relaxation stops, often at its first step in the second functional, once it is predicted to gain under 4 meV more in the first or 8 meV in the second, and that gain is counted. One that runs out of steps may have up to 50 meV left. The size correction (after Kumagai and Oba) uses a static permittivity taken as 18 to over 200 by axis. In our DFT code's perturbation theory with r²SCAN a polar vibration is imaginary, at 78i cm⁻¹, so the crystal has no static permittivity of its own, and that vibration is taken as real and very soft.", "A shallow level's depth isn't the hybrid's own, since the model takes its mass and permittivity from the study in r²SCAN.", "The remaining notes are on the crystal's structure and ground state.", "The ground state's two gaps alone don't show whether spin–orbit coupling has inverted the bands.", "Without spin–orbit coupling, the gap in r²SCAN+rVV10 of a compound of Pb, Bi or Po can be far wider than the real one, as it is in PbTe and Bi₂Te₃.", "With spin–orbit coupling a gap in r²SCAN+rVV10 is usually too narrow, unless the bands are inverted, so it needn't be nearer the real one than the gap without."], "caution": "Some of these results are doubtful; see the notes after them.", "values": {"host_band_gap_eV": 1.05, "stable_charges": [1, 0], "transition_levels": [{"charges": "+1/0", "above_valence_band_eV": 1.05, "below_conduction_band_eV": 0.0, "kind": "shallow donor"}]}, "structure": {"origin_choice": 2, "cell": {"a": 4.263, "c": 14.737}, "sites": [["Ba", "2c", 0.25, 0.25, 0.1048], ["Bi", "2c", 0.25, 0.25, 0.6254], ["Se", "2c", 0.25, 0.25, 0.3952], ["Se", "2c", 0.25, 0.25, 0.8023], ["F", "2a", 0.75, 0.25, 0]], "relaxed_in": "r²SCAN+rVV10", "starting_structure": "a calculated one, made by putting other elements into a structure from the Materials Project or the Crystallography Open Database and relaxing it with the learned potential PET-OMat"}, "ground_state": {"method": "r²SCAN+rVV10", "program": "our DFT code", "energy_above_hull_meV_per_atom": 26, "magnetic_order": "none"}, "notes_on_the_results": {"notes": ["By its imaginary polar vibration the perfect crystal would distort at 0 K, and these numbers are for the undistorted form.", "VASP then ran HSE06 on two of the defect's structures and on the perfect cell, with the atoms held. Those are the states that were stable in r²SCAN or might become so, and the hybrid hasn't tested any other charge. The valence-band top is the perfect cell's highest level, moved by r²SCAN's step from its k-point to the true top, and the gap of 1.0 eV is HSE06's by our DFT code. These values leave out spin–orbit coupling, which narrows the ground state's gap by 0.46 eV.", "As the Fermi level rises through the gap, the defect's charge goes from +1 to 0. (+1/0) is shallow: no deeper state of its electron was found, and a hydrogen-like model with a calculated band mass of 0.21 free-electron masses binds it by under 0.01 eV. No negative state was found to be stable in the gap.", "Counting from the valence-band top, the study from r²SCAN+rVV10's energies, in the same gap, has (+1/0) shallow, under 0.01 eV from the conduction-band bottom by a hydrogen-like model.", "At a charge of +1, its 4 nearest Ba (at first 2.63 Å away) move about 0.15 Å outwards, and its 4 nearest F (at first 3.01 Å away) move about 0.2 Å inwards.", "In HSE06 some of the charge is in a band at a charge of 0, so that state is left out.", "These further numbers aren't settled. A state at a charge of 0 isn't counted, since some of the charge is in a band. If it is counted, then by HSE06's own states, at +1 and 0, (+1/0) lies 0.39 eV inside the conduction band. The energy of so spread an electron depends on the cell. At its one k-point, the perfect crystal's lowest empty level lies 0.50 eV above the conduction-band bottom, and the electron gains up to 0.10 eV by exchange with itself."]}, "run_times": {"this_property": ["Our DFT code, r²SCAN single point, 2 runs (10 atoms): 9 s (32 k-points) and 13 s (144 k-points) on 4 vCPUs (AMD EPYC).", "Our DFT code, r²SCAN single point with band energies (10 atoms, 100 k-points, bands at 78 k-points): 11 s on 16 vCPUs (AMD EPYC).", "Our DFT code, r²SCAN single point with band energies, 5 runs (10 atoms, 100 k-points): from 10 s (bands at 10 k-points) to 14 s (bands at 17 k-points) on 4 vCPUs (AMD EPYC), summing to 62 s.", "Our DFT code, HSE06 single point with band energies (10 atoms, 98 k-points, bands at 1 k-point): 2.1 min on 16 vCPUs (AMD EPYC).", "Our DFT code, r²SCAN single point with band energies (10 atoms, 98 k-points, bands at 4 k-points): 9 s on 4 vCPUs (Intel Xeon).", "Our DFT code, r²SCAN DFPT Γ-point phonons, permittivity and Born charges with their ground state (10 atoms, 100 k-points, 588-point k-mesh for the density and further k-points of its own for the field's response): 81 s on 16 vCPUs (AMD EPYC).", "pydefect, finite-size charge corrections, 5 runs: 3 s each on 4 vCPUs (AMD EPYC), summing to 15 s.", "Its runs, timed or not, include those on the perfect crystal, and the semilocal search for the defect's structures."]}}